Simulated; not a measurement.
{"formula": "Th6TcPb2", "space_group": "P-62m", "property": "optical response and colour of a metal", "method": {"name": "r²SCAN", "program": "dft", "known_error": "In our tests on 21 metals, its reflectance near 633 nm missed the measured one by 4 percentage points in the median, but by 19 to 28 in copper, TiN and AuAl₂, and in an earlier test by 38 in VN."}, "notes": ["The spectrum is that of independent particles, without local fields or spin–orbit coupling. The free electrons' damping isn't calculated, but taken as 0.1 eV. The transitions between bands are smeared by 0.1 eV, and their lifetimes, which would smooth peaks and dips, are left out.", "A reflectance is a flat surface's at normal incidence, and the colour is that of its mirror reflection in daylight. They and ε are means over polarisations. The film is free-standing and has that mean ε, and the sunlight is AM1.5G. The sphere is far smaller than the wavelength, and a value for a range is a mean over photon energy.", "The lowest plasmon is taken as the first energy at which ε₁ rises through zero with an ε₂ under 2, or under 5 if that zero is sharp. The strongest peak of energy loss can lie far higher. Over 8 eV ε₁ often grazes zero, so the plasmon can be many eV wide, and another zero could have counted. Its energy hasn't been tested against measurement."], "structure": {"cell": {"a": 8.796, "c": 4.004}, "sites": [["Th", "3f", 0.4001, 0, 0], ["Th", "3g", 0.7602, 0, 0.5], ["Tc", "1a", 0, 0, 0], ["Pb", "2d", "1/3", "2/3", 0.5]], "relaxed_in": "r²SCAN", "starting_structure": "a calculated one from the Alexandria database"}, "values": {"unscreened_plasma_energy_of_free_electrons_eV": 2.89, "least_unscreened_plasma_energy_over_polarisations_eV": 2.32, "polarisation_of_plasmon_and_onset": "along c", "lowest_plasmon_eV": 13.26, "interband_onset_eV": null, "reflectance_percent": {"450 nm": 58, "550 nm": 62, "633 nm": 65, "650 nm": 66}, "permittivity_at_633_nm": {"ε1": -9.4, "ε2": 22}, "interband_ε2": {"0.5 eV": 144, "0.75 eV": 86, "1 eV": 63, "1.25 eV": 42, "1.5 eV": 36, "2 eV": 22, "3 eV": 16, "5 eV": 8.3}, "plasmonic_quality_−ε1/ε2_at_633_nm": 0.42, "colour_CIELAB": {"L*": 83, "a*": 1, "b*": 3, "C*": 3}, "sunlight_absorbed_by_an_opaque_piece_percent": 33, "daylight_through_a_10_nm_film_percent": 20, "width_of_hyperbolic_range_eV": 0.0, "absorption_of_a_small_sphere_in_water_um2_per_um3": {"400 to 700 nm": 14, "700 to 1350 nm": 3.4}, "mean_interband_ε2_from_800_to_2500_nm": 68}, "ground_state": {"method": "r²SCAN", "program": "dft", "energy_above_hull_meV_per_atom": 16, "magnetic_order": "none"}, "notes_on_the_results": {"notes": ["The free electrons' plasma energy is 2.89 eV (2.3 across c and 3.8 along c). The plasmon is given for light polarised along c, where the crystal conducts best. That polarisation's ε₁ first rises through zero at 0.38 eV, but with an ε₂ of 203 that is too damped to count as a plasmon. The lowest zero that is sharp, or has little loss, is the plasmon at 13.26 eV.", "For light polarised along c, the ε₂ of the transitions between bands is already over 1 at 0.3 eV, the lowest energy that is looked at, so no onset is given. A clear window, in which it stays under 1 just above the plasmon, is looked for only where the plasmon lies under 5 eV.", "At 633 nm, depending on the polarisation, it reflects 62% across c and 70% along c, a contrast of 8 points.", "The absorption of a small sphere of it in water has no strong, clear peak between 0.5 and 5 eV, but rises to 65 μm² per μm³ by 5 eV. The sphere's plasmon needs ε₁ near −3.5 and a small ε₂.", "From 0.43 eV to 0.54 eV, ε₁ is negative for one polarisation and positive for another, and that is the widest of several such stretches. But to count as hyperbolic it has to be larger in size than ε₂ in both, and no such range is 0.05 eV wide. Within that stretch it comes nearest at 0.48 eV, where ε is 7.1 + 134i across c and −9.6 + 196i along c."]}, "run_times": {"this_property": ["r²SCAN single point with independent-particle optics (9 atoms, 275 k-points, 209 bands, k·p interpolation between the k-points): 2.1 min on 4 vCPUs (AMD EPYC)."]}}